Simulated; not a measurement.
{"formula": "CaAgF5", "space_group": "P-1", "property": "relaxed structure and formation energy", "method": {"name": "r²SCAN", "program": "dft", "known_error": "On oxides and halides in our tests, it missed measured formation enthalpies by 0.07 eV per atom and volumes by 1% on average. Its competing phases and elements may have used any of our builds. Put on one zero, their energies agreed within 0.13 meV per atom in nine of ten, but about one magnetic run in fifty ended in another state."}, "notes": ["A learned potential took the relaxation's first steps, and DFT finished it. No distortion of lower symmetry was looked for, except any that an order of spins or orbitals brings, so the crystal may be unstable against one.", "The hull is built from a list of measured and predicted phases of these elements, in the same method. Most of those were relaxed by a learned potential and then loosely by DFT, which in a few left the potential's cell as it was.", "In our tests the cohesive energies of 22 transition metals missed by 0.4 eV per atom on average, and a compound carries its elements' errors in proportion.", "A label such as Ag1 counts that element's sites, in the structure's order.", "The formation energy is relative to fcc Ag, fcc Ca and F₂ molecules.", "In our tests on oxides and fluorides of Cu or Ag that is beyond divalent, the gap in r²SCAN was typically 45 to 65% narrower than HSE06's, which may itself be too wide."], "values": {"formation_energy_eV_per_atom": -2.454, "energy_above_hull_meV_per_atom": 60, "cohesive_energy_eV_per_atom": 3.79, "band_gap_eV": 1.45, "gap_is_direct": false, "least_direct_gap_eV": 1.49, "density_g_per_cm3": 4.04, "volume_Å3_per_atom": 14.25, "magnetic_order": "none", "dimensions_of_bonding": 3, "is_polar": false, "nearest_neighbours_Å": {"Ag–F": 1.93, "Ca–F": 2.16}, "neighbours": {"Ag1 and Ag2": "6 F (4 at 1.93 to 1.94 and 2 at 2.74 to 2.76 Å) [AgF₄ square, angles 83 to 97°; more F from 2.93 Å]", "Ca": "8 F at 2.16 to 2.68 Å", "F1 and F2": "1 Ag at 1.93 to 1.94 Å and 2 Ca at 2.38 to 2.68 Å", "F3": "2 Ag at 1.93 and 2.74 Å and 1 Ca at 2.44 Å", "F4": "1 Ag at 1.93 Å and 1 Ca at 2.39 Å", "F5": "2 Ca at 2.16 and 2.18 Å (150° apart) and 1 Ag at 2.76 Å"}, "shortest_distances_of_other_pairs_Å": {"Ag–Ca": 3.33}, "lowest_mixture_of_other_formulas": [{"formula": "CaAg2F8", "space_group": "P4/mcc", "share_of_atoms": 0.786, "formation_energy_eV_per_atom": -2.041, "structure_is_by_analogy": true}, {"formula": "CaF2", "space_group": "Fm-3m", "share_of_atoms": 0.214, "formation_energy_eV_per_atom": -4.245, "structure_is_from": "the Materials Project"}], "energy_above_that_mixture_meV_per_atom": 60}, "structure": {"cell": {"a": 4.184, "b": 5.984, "c": 8.585, "alpha": 97.78, "beta": 97.35, "gamma": 107.8}, "sites": [["Ag", "1a", 0, 0, 0], ["Ag", "1b", 0, 0, 0.5], ["Ca", "2i", 0.0056, 0.4837, 0.2456], ["F", "2i", 0.1113, 0.7233, 0.0453], ["F", "2i", 0.1647, 0.3356, 0.4871], ["F", "2i", 0.1852, 0.9522, 0.8087], ["F", "2i", 0.2801, 0.8955, 0.3644], ["F", "2i", 0.4609, 0.4089, 0.1917]], "relaxed_in": "r²SCAN", "before_relaxation": {"source": "a calculated one from the Alexandria database", "space_group": "P-1", "cell": {"a": 4.238, "b": 6.161, "c": 8.735, "alpha": 98.77, "beta": 94.18, "gamma": 106}, "sites": [["Ag", "1a", 0, 0, 0], ["Ag", "1b", 0, 0, 0.5], ["Ca", "2i", 0.0046, 0.4901, 0.2487], ["F", "2i", 0.0915, 0.7179, 0.0419], ["F", "2i", 0.155, 0.3306, 0.4867], ["F", "2i", 0.1749, 0.9341, 0.8022], ["F", "2i", 0.2883, 0.8909, 0.3601], ["F", "2i", 0.4748, 0.4336, 0.1989]]}}, "notes_on_the_results": {"notes": ["Through its 6 F, Ag1 shares faces with 2 Ca, and corners with 2 Ag (Ag–F–Ag 133°) and 4 Ca. Through its 6 F, Ag2 shares edges with 4 Ca, and corners with 2 Ag (Ag–F–Ag 133°). Through its 8 F, Ca shares a face with 1 Ag, edges with 2 Ag and 2 Ca, and corners with 2 Ag and 2 Ca.", "Another structure of this formula, one from the Materials Project in space group P-1 too, lies 4 meV per atom above the crystal, which counts as a tie, and has nearly the same volume.", "No moments survive from a start with parallel spins.", "The band gap is indirect, from the zone-boundary point k = (0.5, 0, −0.5) to a point near k = (0.19, −0.08, 0.45). The least direct gap lies at a point near k = (−0.29, 0.1, 0.3). Here k is in the reciprocal axes of the conventional cell."]}, "run_times": {"relaxation_and_ground_state": ["The learned potential PET-MAD, first guess at the structure, which DFT may not use (14 atoms): 10 s on 4 vCPUs (AMD EPYC).", "r²SCAN single point, 2 runs (14 atoms): 8 s (60 k-points, spin-polarised) and 10 s (192 k-points) on 16 vCPUs (AMD EPYC).", "r²SCAN relaxation (14 atoms, 60 k-points, 6 steps): 10 s on 16 vCPUs (AMD EPYC).", "r²SCAN single point with band energies, 2 runs (14 atoms, 56 k-points): 7 s (bands at 60 k-points) and 13 s (bands at 163 k-points) on 16 vCPUs (AMD EPYC).", "r²SCAN single point with band energies (14 atoms, 56 k-points, bands at 15 k-points): 14 s on 4 vCPUs (AMD EPYC).", "Together these used 14 vCPU-minutes."]}}